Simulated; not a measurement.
{"formula": "Cr2PaMoO8", "space_group": "C2", "property": "Bader charges", "method": {"name": "r²SCAN+U (U = 1 eV on Cr and 2.7 eV on Mo), with Bader's analysis of the density", "program": "our DFT code", "known_error": "In our tests on over 100 crystals, our DFT code's and VASP's mean charges of an element differed by 0.01 e in the median, and by about 0.3 e at most, in perchlorates, where our DFT code's match a calculation with all the electrons."}, "notes": ["Sites are numbered by element in the order of the structure's list, and are given only where an element's atoms differ by 0.05 e or more.", "A Bader charge is not an oxidation state: in a salt it's usually smaller, and in an alloy it also counts how the atoms share the space.", "Our own script averages the atoms' charges, and gives any maximum of the density on a bond between two like atoms of a non-metal or metalloid to those atoms.", "The values leave out spin–orbit coupling.", "The remaining notes are on the crystal's structure and ground state.", "Few compounds of Pa have been made, so a missing competing phase is likelier than usual.", "The gap in r²SCAN+U may be too narrow, but a U on Mo or W can also open a gap in a crystal that is really a metal.", "r²SCAN+U can choose the wrong magnetic order, or give one to a crystal that really has none.", "With a U, an order of the d orbitals can distort a crystal far more than it really does."], "caution": "The crystal's structure or ground state is in some doubt; see the notes after the results.", "structure": {"cell": {"a": 6.501, "b": 10.501, "c": 4.917, "beta": 129.57}, "sites": [["Cr", "2a", 0, 0, 0], ["Cr", "2b", 0, 0.1644, 0.5], ["Pa", "2a", 0, 0.4388, 0], ["Mo", "2b", 0, 0.712, 0.5], ["O", "4c", 0.1548, 0.8669, 0.8964], ["O", "4c", 0.1849, 0.2821, 0.4149], ["O", "4c", 0.2457, 0.5508, 0.5009], ["O", "4c", 0.2486, 0.1211, 0.0172]], "relaxed_in": "r²SCAN+U (U = 1 eV on Cr and 2.7 eV on Mo)", "starting_structure": "a calculated one from the Alexandria database"}, "values": {"mean_charges_e": {"Cr": 1.89, "Pa": 3.01, "Mo": 2.62, "O": -1.18}, "charges_of_unlike_sites_e": {"O1": -1.16, "O2": -1.13, "O3": -1.22, "O4": -1.19}, "mean_basin_volumes_Å3": {"Cr": 7.8, "Pa": 14.6, "Mo": 9.7, "O": 11.2}}, "ground_state": {"method": "r²SCAN+U", "program": "our DFT code", "energy_above_hull_meV_per_atom": 127, "magnetic_order": "ferromagnetic", "kind_of_order_is_decided_in_this_method": false}, "notes_on_the_results": {"notes": ["The remaining notes are on the crystal's structure and ground state.", "The crystal's relaxation moved far from the starting structure.", "The crystal's relaxation began in space group I-4m2 with 12 atoms in the primitive cell, and didn't keep that symmetry.", "The magnetic order is undecided, since no other order was obtained on this structure.", "The gap depends on the order: in r²SCAN+U and on the same k-points, another state, with opposed spins and no net moment, has a gap that is 0.34 eV wider."]}, "run_times": {"this_property": ["Our DFT code, r²SCAN+U single point with Bader charges (12 atoms, 288 k-points, spin-polarised): 25 s on 16 vCPUs (Intel Xeon)."]}}